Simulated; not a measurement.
{"formula": "SrMgGe2O6", "space_group": "C2/c", "property": "electronic permittivity and Born charges", "method": {"name": "HSE06 perturbation theory, with the ions held, on the structure from r²SCAN", "program": "dft", "known_error": "In our tests of HSE06 on 19 crystals without moments, the electronic permittivity was typically 2% from the measured one, and at worst 35% too low."}, "notes": ["The indices and the reflectance, at normal incidence, hold well below the gap and above the vibrations, and the polarisability is by Clausius and Mossotti's relation. A single permittivity is a mean over directions, and the single index and the reflectance follow from the mean electronic permittivity. The principal indices are listed lowest first, and the birefringence is their spread.", "Tensors have x along a and y in the plane of a and b, and a Born tensor is that of the atom at its site's listed position, with a row for each direction of the field. An element's sites are numbered in the structure's order.", "The structure's stability wasn't tested in HSE06.", "The remaining notes are on the crystal's structure and ground state.", "The gap in r²SCAN is typically 20 to 30% too narrow, by our tests."], "values": {"electronic_permittivity": 3.06, "refractive_index": 1.75, "principal_refractive_indices": [1.738, 1.747, 1.767], "birefringence": 0.03, "reflectance_below_the_gap": 0.074, "electronic_polarisability_Å3_per_formula_unit": 12.2, "electronic_permittivity_tensor": [[3.03, 0, 0.04], [0, 3.05, 0], [0.04, 0, 3.11]], "born_charges_e": [{"site": "Sr", "mean": 2.5, "tensor": [[2.5, 0, 0.11], [0, 2.45, 0], [0.09, 0, 2.54]]}, {"site": "Mg", "mean": 2.26, "tensor": [[2.37, 0, 0.13], [0, 2.33, 0], [0.13, 0, 2.08]]}, {"site": "Ge", "mean": 3.24, "tensor": [[2.94, -0.16, -0.11], [0.27, 3.2, 0.09], [-0.09, 0.1, 3.57]]}, {"site": "O1", "mean": -1.83, "tensor": [[-2.16, 0.06, -0.15], [-0.1, -1.71, -0.08], [-0.17, -0.01, -1.62]]}, {"site": "O2", "mean": -1.81, "tensor": [[-1.63, 0.33, -0.18], [0.31, -2.01, 0.07], [-0.17, -0.02, -1.79]]}, {"site": "O3", "mean": -1.97, "tensor": [[-1.59, -0.19, 0.31], [-0.18, -1.86, 0.57], [0.33, 0.67, -2.47]]}]}, "structure": {"cell": {"a": 10.225, "b": 9.265, "c": 5.49, "beta": 105.64}, "sites": [["Sr", "4e", 0, 0.1931, 0.25], ["Mg", "4e", 0, 0.5889, 0.25], ["Ge", "8f", 0.2191, 0.0969, 0.7906], ["O", "8f", 0.1065, 0.4176, 0.1294], ["O", "8f", 0.1426, 0.2599, 0.694], ["O", "8f", 0.1451, 0.0194, 0.0213]], "relaxed_in": "r²SCAN", "starting_structure": "a guess, made by putting other elements into another crystal's structure, and relaxing or resizing it with learned potentials"}, "ground_state": {"method": "r²SCAN", "program": "dft", "energy_above_hull_meV_per_atom": 0, "magnetic_order": "none"}, "run_times": {"this_property": ["HSE06 single point (20 atoms, 12 k-points): 14 s on 16 vCPUs (AMD EPYC).", "HSE06 DFPT permittivity and Born charges with their ground state (20 atoms, 12 k-points, further k-points of its own for the field's response): 72 s on 16 vCPUs (AMD EPYC).", "Together these used 23 vCPU-minutes."]}}